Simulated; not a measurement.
{"formula": "NaTbGeO4", "space_group": "Pnma", "property": "large polarons", "method": {"name": "r²SCAN, by Fröhlich's model and Feynman's solution of it, from the band masses, the Born charges and the vibrations at Γ", "program": "our DFT code", "known_error": "In our tests on six simple semiconductors and halides, the electrons' coupling lay within 20% of the value that follows from measurements in five (listed by Devreese, arXiv:cond-mat/0004497) and was half of it in CuCl (whose measured phonon we took from memory), and holes, edges of d or f bands and compounds of Pb, Bi or Po weren't tested; none of those tests used our PAW files with 4f in the core."}, "notes": ["With 4f held in the core, the band edges are those of the other electrons, and the real crystal may have a 4f level between them.", "Masses are in electron masses, at the polar phonons' energy from each band edge, and α is the Fröhlich coupling. The model leaves out short-range forces, which can trap a carrier whatever its α.", "Here k is in the reciprocal vectors of the cell that is given.", "The remaining notes are on the crystal's structure and ground state.", "Tb is calculated as trivalent, with its 4f electrons held in the core, so their moment and levels are left out. Its PAW file is pslibrary's, regenerated with an added f projector that was set by agreement with VASP.", "Tb's filled 4f level can really lie above the anions' bands, and narrow the gap greatly.", "The gap in r²SCAN is usually too narrow, unless a real 4f level lies inside it."], "values": {"electron_frohlich_coupling": 2.07, "electron_polaron_binding_meV": 132, "electron_polaron_mass_m_e": 0.66, "hole_frohlich_coupling": 6.27, "hole_polaron_binding_meV": null, "hole_polaron_mass_m_e": null, "mean_longitudinal_polar_phonon_meV": 62}, "structure": {"cell": {"a": 11.459, "b": 6.47, "c": 5.274}, "sites": [["Na", "4a", 0, 0, 0], ["Tb", "4c", 0.2223, 0.25, 0.4973], ["Ge", "4c", 0.4038, 0.25, 0.0574], ["O", "4c", 0.0453, 0.25, 0.3212], ["O", "4c", 0.3908, 0.25, 0.7309], ["O", "8d", 0.1723, 0.543, 0.7093]], "relaxed_in": "r²SCAN", "starting_structure": "a calculated one from the Materials Project"}, "ground_state": {"method": "r²SCAN", "program": "our DFT code", "energy_above_hull_meV_per_atom": 0, "magnetic_order_without_4f_moments": "none"}, "notes_on_the_results": {"notes": ["ε∞ is 3.09 and ε₀ is 8.45, and 1/ε∞ − 1/ε₀, as a mean over directions, is 0.204. The longitudinal polar modes that screen most lie between 31 and 103 meV. One mean stands for them only roughly.", "Electrons, at Γ: the conductivity mass is 0.44, and α uses ⟨√m⟩² = 0.44. Summed over the polar modes, α is 2.07, and with a mean phonon of 62 meV the length √(ħ/2mω) is 11.8 Å. The polaron is bound by 132 meV, and its mass is 0.66.", "Holes, at the zone-boundary point k = (0.5, 0, 0.5): the conductivity mass is 3.2, and α uses ⟨√m⟩² = 4.2, over 2 bands. Summed over the polar modes, α is 6.27, and with a mean phonon of 62 meV the length √(ħ/2mω) is 3.8 Å. The polaron is bound by 442 meV, and its mass is 180. With the band's anisotropy, the coupling is taken to add to the polaron's mass as α = 8.86 would in a round band. The bands' mixing, which is left out, would make the polaron heavier. By direction and band, the masses run from about 1.4 to 21 or more, so one mass stands for them only roughly. The polaron's binding and mass count as no value, since so strongly coupled a carrier may well trap itself and hop, which a large polaron's model doesn't describe."]}, "run_times": {"this_property": ["Our DFT code, r²SCAN DFPT Γ-point phonons, permittivity and Born charges with their ground state (28 atoms, 24 k-points, 96-point k-mesh for the field's response in a reduced basis): 10 min on 16 vCPUs (AMD EPYC).", "Our DFT code, r²SCAN single point with band energies, 2 runs (28 atoms, 24 k-points, bands at 56 k-points): 12 to 13 s each on 16 vCPUs (AMD EPYC).", "Together these used 2.9 vCPU-hours."]}}